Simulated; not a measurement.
{"formula": "Cr3B4", "space_group": "Immm", "property": "an error bar on a formation energy", "method": {"name": "BEEF-vdW's ensemble, starting from the crystal as relaxed in r²SCAN", "program": "VASP 6.6.1", "settings": {"compare": "elements"}, "run_in": "BEEF-vdW", "as_run": ["Energies in BEEF-vdW, by VASP. Each spread is one standard deviation over its ensemble of functionals, with the structures and densities held.", "The crystal was relaxed again in BEEF-vdW, from its ground state's magnetic order, and its volume fell by 2.5% and it lost its moments."], "by_quantity": ["formation energy: BEEF-vdW, with its ensemble's spread"], "in_general": "The crystal, its elements and competing phases are relaxed in BEEF-vdW, which has an ensemble of variants (Wellendorff et al., 2012). All variants are GGAs with the same dispersion, so their spread misses shared errors. Of our 124 nonmagnetic compounds, 65% had a measured enthalpy within one spread. BEEF-vdW's formation enthalpies averaged 0.18 eV per atom too shallow for insulators, 0.12 for carbides, nitrides and borides, and about right for intermetallics. VASP gives the energies, their parts, forces and stresses, and ASE makes the ensemble's members from the parts. Our own scripts step the structures to their minima, take differences between phases, and work out the members' spread and shares."}, "notes": ["Energies in BEEF-vdW, by VASP. Each spread is one standard deviation over its ensemble of functionals, with the structures and densities held.", "It wasn't set against any competing phase.", "All the ensemble's functionals are GGAs, so its spread leaves out what a U or exact exchange would do to d or f electrons with moments. Our 124 test compounds had no moments."], "structure": {"cell": {"a": 2.913, "b": 3.066, "c": 12.849}, "sites": [["Cr", "2a", 0, 0, 0], ["Cr", "4j", 0.5, 0, 0.1853], ["B", "4i", 0, 0, 0.4337], ["B", "4j", 0.5, 0, 0.3592]], "relaxed_in": "r²SCAN", "starting_structure": "a measured one from the Crystallography Open Database"}, "values": {"formation_energy_in_BEEF-vdW_in_eV_per_atom": -0.447, "spread_of_the_formation_energy_over_BEEF-vdW's_ensemble_in_eV_per_atom": 0.116}, "notes_on_the_results": {"notes": ["The crystal was relaxed again in BEEF-vdW, from its ground state's magnetic order, and its volume fell by 2.5% and it lost its moments.", "Formation energy: −0.447 eV per atom, with a spread of 0.116, from antiferromagnetic bcc Cr (space group Im-3m) and α-rhombohedral B (space group R-3m)."], "on_the_method": {"uncertainty_of_the_calculation": {"formation energy": "0.12 eV per atom"}}}, "run_times": {"this_calculation": ["VASP, BEEF-vdW single point, 4 runs (14 atoms): from 62 s (48 k-points, spin-polarised, light settings) to 7.7 min (450 k-points) on 16 vCPUs (AMD EPYC), summing to 24 min.", "The learned potential PET-OMat, finite-difference Hessian to precondition DFT's relaxation, 3 runs (14 atoms): 11 to 14 s each on 4 vCPUs (AMD EPYC), summing to 37 s.", "VASP, BEEF-vdW relaxation, 3 runs (14 atoms): from 11 min (450 k-points, 3 steps) to 74 min (200 k-points, spin-polarised, 8 steps) on 16 vCPUs (AMD EPYC), summing to 2.6 h.", "VASP, BEEF-vdW single point with its error ensemble, 3 runs: from 36 s (12 atoms, 6×6×6 k-mesh) to 2.4 min (14 atoms, 450 k-points) on 16 vCPUs (AMD EPYC), summing to 3.6 min.", "Together these used 48 vCPU-hours."]}}